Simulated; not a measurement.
{"formula": "Cs4Ag6S5", "space_group": "P31m", "property": "spin–orbit splittings at the band edges", "method": {"name": "r²SCAN with spin–orbit coupling", "program": "dft", "known_error": "In our tests on 11 semiconductors with no atom heavier than tellurium, r²SCAN's split-off energies were typically 5% under the measured ones (in Carrier and Wei, arXiv:cond-mat/0403409), while its gaps are usually too narrow, and its spin splittings have had only one test against measurement (Sakano et al., arXiv:1205.3005)."}, "notes": ["The bands, and so the gap, were made self-consistent with spin–orbit coupling, with no atom moved.", "Coordinates of k are in the reciprocal axes of the conventional cell.", "The remaining notes are on the crystal's structure and ground state.", "r²SCAN+rVV10 puts Cu's and Ag's filled d levels too high, so such a compound's gap is typically 0.6 to 1.1 eV too narrow, and can close."], "values": {"r²SCAN_gap_without_the_coupling_eV": 2.53, "r²SCAN_gap_with_the_coupling_eV": 2.51, "valence_top_at": "A", "conduction_bottom_at": "near k = (0.33, 0.33, 0.08)", "valence_spin_splitting_meV": 0, "valence_spin_splitting_coefficient_α_eV_Å": "under 0.05", "conduction_spin_splitting_meV": 0}, "structure": {"cell": {"a": 9.897, "c": 5.731}, "sites": [["Cs", "1a", 0, 0, 0], ["Cs", "3c", 0.3806, 0, 0.3827], ["Ag", "6d", 0.1701, 0.6998, 0.8509], ["S", "2b", "1/3", "2/3", 0.1183], ["S", "3c", 0.7302, 0, 0.5968]], "relaxed_in": "r²SCAN+rVV10", "starting_structure": "a calculated one from the Open Quantum Materials Database"}, "ground_state": {"method": "r²SCAN+rVV10", "program": "dft", "energy_above_hull_meV_per_atom": 22, "magnetic_order": "none"}, "notes_on_the_results": {"notes": ["Without the coupling, neither edge is a threefold level that lies clear of the other bands, so no split-off energy is given.", "Spins at the valence edge: the band's two branches lie within 1 meV of each other. Near A they have no splitting that is linear in k, or one with a coefficient under 0.05 eV Å. The fit gives about 0.012, which is too small to be resolved here.", "Spins at the conduction edge: the band's two branches lie within 1 meV of each other. The edge is a valley away from the k-points at which time reversal makes them meet, so it has no linear coefficient."]}, "run_times": {"this_property": ["r²SCAN single point, 2 runs (15 atoms): 10 s (24 k-points) and 24 s (112 k-points) on 4 vCPUs (Intel Xeon).", "r²SCAN single point with band energies, 2 runs (15 atoms, 24 k-points): 29 s (bands at 45 k-points) and 34 s (bands at 41 k-points) on 16 vCPUs (Intel Xeon).", "r²SCAN single point with band energies, 2 runs (15 atoms, 24 k-points): 45 s (bands at 21 k-points) and 48 s (bands at 27 k-points) on 4 vCPUs (Intel Xeon).", "r²SCAN+SOC single point with band energies (15 atoms, 24 k-points, with a search for the band edges over many further k-points): 1.7 min on 16 vCPUs (Intel Xeon).", "Together these used 53 vCPU-minutes."]}}